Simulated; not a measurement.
{"material": "amorphous Ti₀.₈Y₀.₂O₁.₉ on Si", "family": "amorphous insulators on silicon, germanium and other cubic channels", "design": {"channel": "Si", "host": "Ti", "guest": "Y", "share": 0.2, "nitrogen": 0}, "what": "one cell of amorphous Ti₀.₈Y₀.₂O₁.₉", "formula": "Ti32Y8O76", "method": "Quenched from the melt with the learned potential PET-MAD, which also gave the vibrations, and relaxed with its cell in r²SCAN (our DFT code). The gap with vibrations is from one snapshot, so its difference from the gap at rest is noisy. A gap is at Γ. It passes over one filled level for every 20 anions, and up to as many empty ones that are spread over fewer than ten atoms. The number of empty levels that are passed over is 2 in r²SCAN, 2 in HSE06, and in dielectric-dependent PBE0 2 at rest and 1 in the snapshot. So those four gaps may not all end on the same level. With 1 empty level passed over in each, and the same filled ones, the gaps would be 3.33, 4.56, 5.10 and 4.77 eV. Our DFT code is version 0.2.0, and VASP is version 6.6.1, in our patched build r10. PET-MAD gives forces in two ways, as the gradient of its energy and by a quicker direct prediction, which needn't agree with it. This cell was quenched with the gradient, and the glasses in the method's own check against measurements with the direct forces. The optical permittivity is from r²SCAN in VASP.", "check_against_measurements": {"summary": "This method failed its check, against internal photoemission from one group on 12 channels and photoemission from seven groups on silicon. Between channels, a change in the insulator's conduction edge over the channel's valence edge was 0.68 eV off (root mean square), where 0.5 was allowed and predicting no change gives 0.70. A change of insulator was 0.69 eV off for electrons, against 0.64, and 0.87 for holes, against 0.92. Without silica, both were about twice as far off as predicting no change. Against internal photoemission, the conduction edges of insulators other than silica lay 0.5 eV too low on silicon, on average, and 0.5 eV too high on germanium. Barriers for holes were 0.7 eV too high on average, and Al₂O₃'s and HfO₂'s on silicon 0.9 to 2.3 eV too high. Nine of the alloy channels weren't compared, SiGe among them. The channel's gap, which the barrier for electrons subtracts, is unchecked, as are the density, the permittivity and the bonds.", "properties": {}}, "caveats": ["By our own rule, a cell is partly crystallised if its cations' strongest Bragg peak is over half a perfect crystal's. Glassy ones have 0.15 to 0.4 of it, and some lie between.", "The hybrid's gaps of these glasses can miss those of real films by about 2 eV either way. Silica's is 9.9 eV against a measured 8.9 (Afanas'ev and Stesmans, 2000)."], "quench_ps": 13.8, "partly_crystallised": false, "density_g_cm3": 3.588, "optical_permittivity_zz": 4.413, "gap_ev": {"r2scan": 3.48, "hse06": 4.689, "dielectric_dependent_pbe0": 5.231, "dielectric_dependent_pbe0_with_vibrations": 4.77}, "cations": {"Ti": {"anions_around": 5.0, "median_bond_angstrom": 1.901}, "Y": {"anions_around": 6.625, "median_bond_angstrom": 2.301}}, "largest_force_left_ev_angstrom": 0.051, "structure_from_learned_potential": {"lattice_angstrom": [[11.698, 0.0, 0.0], [0.0, 11.698, 0.0], [0.0, 0.0, 11.698]], "sites_fractional": [["O", 0.9637, 0.0977, 0.3341], ["Y", 0.2509, 0.8966, 0.0744], ["O", 0.7232, 0.1114, 0.3316], ["Ti", 0.0468, 0.6993, 0.7213], ["Ti", 0.2639, 0.6385, 0.2491], ["O", 0.2444, 0.1076, 0.4091], ["O", 0.0382, 0.7421, 0.8729], ["Ti", 0.4164, 0.3759, 0.9595], ["Ti", 0.4064, 0.1878, 0.4065], ["O", 0.3052, 0.2869, 0.5049], ["O", 0.7565, 0.21, 0.8868], ["O", 0.0902, 0.9891, 0.1651], ["O", 0.4405, 0.4342, 0.63], ["O", 0.4956, 0.407, 0.0981], ["Ti", 0.5378, 0.0183, 0.0215], ["O", 0.0506, 0.5322, 0.7705], ["O", 0.4861, 0.8821, 0.7592], ["Ti", 0.7606, 0.8161, 0.0062], ["O", 0.0976, 0.2886, 0.2121], ["O", 0.6176, 0.3146, 0.2507], ["O", 0.595, 0.1549, 0.0985], ["Y", 0.208, 0.3853, 0.3557], ["O", 0.749, 0.716, 0.8947], ["Ti", 0.5985, 0.7971, 0.8024], ["O", 0.6046, 0.6874, 0.3176], ["O", 0.8495, 0.2781, 0.1866], ["Ti", 0.3435, 0.2913, 0.6713], ["Ti", 0.5414, 0.4361, 0.4989], ["O", 0.3031, 0.5632, 0.7622], ["Ti", 0.7442, 0.7441, 0.3037], ["O", 0.0781, 0.0433, 0.5393], ["Ti", 0.9806, 0.0179, 0.0643], ["Ti", 0.945, 0.789, 0.4799], ["O", 0.8683, 0.1347, 0.5952], ["O", 0.5598, 0.3751, 0.8781], ["Ti", 0.9481, 0.0173, 0.6274], ["O", 0.3572, 0.7728, 0.9847], ["O", 0.349, 0.5151, 0.9659], ["O", 0.6881, 0.7942, 0.6692], ["O", 0.9354, 0.0398, 0.7903], ["Y", 0.6766, 0.5315, 0.9116], ["O", 0.928, 0.6958, 0.6198], ["Y", 0.1259, 0.9659, 0.3476], ["O", 0.0805, 0.2724, 0.4462], ["Ti", 0.8408, 0.9988, 0.3039], ["O", 0.3431, 0.7307, 0.3733], ["Ti", 0.9793, 0.2578, 0.3234], ["Ti", 0.4467, 0.9739, 0.2935], ["O", 0.332, 0.3387, 0.8245], ["O", 0.1679, 0.6769, 0.6341], ["O", 0.0384, 0.8695, 0.701], ["O", 0.5408, 0.645, 0.7965], ["Ti", 0.4195, 0.6437, 0.0247], ["Ti", 0.7059, 0.2031, 0.2039], ["O", 0.4034, 0.6219, 0.1802], ["O", 0.9715, 0.1558, 0.9974], ["O", 0.6302, 0.8912, 0.9529], ["O", 0.8383, 0.018, 0.1534], ["O", 0.6818, 0.2821, 0.6822], ["Ti", 0.9003, 0.1823, 0.8582], ["O", 0.53, 0.2763, 0.4682], ["O", 0.5408, 0.826, 0.4816], ["O", 0.566, 0.6024, 0.5655], ["O", 0.9777, 0.4789, 0.0838], ["O", 0.7748, 0.7556, 0.1512], ["O", 0.2057, 0.4929, 0.1898], ["O", 0.1853, 0.3657, 0.6797], ["O", 0.5314, 0.9393, 0.1669], ["O", 0.7729, 0.519, 0.2847], ["Ti", 0.8477, 0.4449, 0.4186], ["Ti", 0.1127, 0.406, 0.098], ["Ti", 0.431, 0.5865, 0.6861], ["O", 0.1904, 0.7432, 0.1787], ["O", 0.4371, 0.1255, 0.2533], ["O", 0.7207, 0.8883, 0.3647], ["O", 0.4707, 0.207, 0.7132], ["O", 0.7379, 0.4643, 0.0716], ["O", 0.1109, 0.9616, 0.9506], ["Ti", 0.012, 0.893, 0.8561], ["Ti", 0.9347, 0.4432, 0.7157], ["Ti", 0.6142, 0.2399, 0.8071], ["Y", 0.5891, 0.5226, 0.208], ["O", 0.3717, 0.6796, 0.5728], ["O", 0.6989, 0.4481, 0.4968], ["O", 0.1984, 0.5709, 0.4021], ["O", 0.5744, 0.6285, 0.0356], ["O", 0.8284, 0.686, 0.4323], ["O", 0.9383, 0.8701, 0.3371], ["O", 0.5605, 0.0966, 0.8766], ["O", 0.3894, 0.0073, 0.9818], ["O", 0.264, 0.1433, 0.6694], ["O", 0.4578, 0.0456, 0.4402], ["O", 0.1086, 0.7997, 0.455], ["Ti", 0.4602, 0.2665, 0.1682], ["Ti", 0.6776, 0.8933, 0.5357], ["Ti", 0.4859, 0.6887, 0.445], ["Y", 0.7531, 0.6108, 0.6089], ["O", 0.8589, 0.9057, 0.5456], ["O", 0.9681, 0.4314, 0.3162], ["O", 0.8018, 0.5103, 0.7636], ["O", 0.4814, 0.5134, 0.3827], ["O", 0.151, 0.3901, 0.9512], ["O", 0.3673, 0.3135, 0.2881], ["O", 0.9537, 0.303, 0.776], ["Ti", 0.2264, 0.6926, 0.4927], ["Ti", 0.2015, 0.4462, 0.8069], ["O", 0.3709, 0.2485, 0.0418], ["O", 0.911, 0.4756, 0.5624], ["Ti", 0.1774, 0.1679, 0.5327], ["Y", 0.7067, 0.1997, 0.5188], ["Ti", 0.8539, 0.4387, 0.1671], ["Y", 0.4047, 0.0481, 0.7899], ["O", 0.8425, 0.2912, 0.4156], ["O", 0.3032, 0.9366, 0.2572], ["O", 0.8937, 0.9017, 0.974], ["O", 0.6506, 0.0271, 0.5801]]}, "structure_after_r2scan": {"lattice_angstrom": [[11.515, 0.039, -0.044], [0.039, 11.827, 0.149], [-0.044, 0.149, 11.755]], "sites_fractional": [["O", 0.9676, 0.0953, 0.3333], ["Y", 0.2569, 0.8967, 0.0793], ["O", 0.723, 0.1124, 0.3293], ["Ti", 0.0436, 0.6992, 0.723], ["Ti", 0.2604, 0.6377, 0.2502], ["O", 0.2525, 0.1017, 0.4141], ["O", 0.0302, 0.7372, 0.8757], ["Ti", 0.4194, 0.3788, 0.9585], ["Ti", 0.4066, 0.1915, 0.4044], ["O", 0.3025, 0.2844, 0.5059], ["O", 0.7607, 0.2091, 0.891], ["O", 0.0952, 0.9885, 0.1658], ["O", 0.4391, 0.4358, 0.6285], ["O", 0.4952, 0.4098, 0.0975], ["Ti", 0.5421, 0.0215, 0.0218], ["O", 0.0497, 0.5329, 0.7722], ["O", 0.4872, 0.8845, 0.7596], ["Ti", 0.7589, 0.814, 0.0048], ["O", 0.0982, 0.2888, 0.2134], ["O", 0.6133, 0.3132, 0.2518], ["O", 0.5942, 0.1596, 0.0972], ["Y", 0.2007, 0.3883, 0.3599], ["O", 0.7469, 0.7175, 0.8926], ["Ti", 0.6001, 0.7944, 0.7993], ["O", 0.6032, 0.6903, 0.3155], ["O", 0.8508, 0.2803, 0.1875], ["Ti", 0.3383, 0.2941, 0.6721], ["Ti", 0.5401, 0.4377, 0.4982], ["O", 0.3038, 0.5645, 0.7604], ["Ti", 0.7421, 0.7539, 0.3032], ["O", 0.0821, 0.0364, 0.5411], ["Ti", 0.9839, 0.014, 0.063], ["Ti", 0.9435, 0.789, 0.478], ["O", 0.8695, 0.1308, 0.5893], ["O", 0.5647, 0.3768, 0.877], ["Ti", 0.9484, 0.0137, 0.6275], ["O", 0.3517, 0.7726, 0.9827], ["O", 0.3451, 0.5155, 0.9627], ["O", 0.6865, 0.7902, 0.6644], ["O", 0.9369, 0.0382, 0.7888], ["Y", 0.6775, 0.5333, 0.911], ["O", 0.925, 0.697, 0.6191], ["Y", 0.1309, 0.9653, 0.3483], ["O", 0.0805, 0.2634, 0.4463], ["Ti", 0.8408, 0.0013, 0.302], ["O", 0.3382, 0.7262, 0.371], ["Ti", 0.9787, 0.2536, 0.3221], ["Ti", 0.4546, 0.9803, 0.2952], ["O", 0.3329, 0.3405, 0.8256], ["O", 0.1657, 0.6797, 0.6353], ["O", 0.0362, 0.8664, 0.7047], ["O", 0.5429, 0.6445, 0.7913], ["Ti", 0.4133, 0.6426, 0.0234], ["Ti", 0.7043, 0.2065, 0.2024], ["O", 0.401, 0.6217, 0.1788], ["O", 0.9791, 0.1508, 0.9946], ["O", 0.6295, 0.8914, 0.9537], ["O", 0.8408, 0.0198, 0.1522], ["O", 0.6873, 0.2729, 0.6815], ["Ti", 0.9043, 0.1786, 0.8567], ["O", 0.5284, 0.2814, 0.4687], ["O", 0.5355, 0.8284, 0.4754], ["O", 0.5656, 0.6032, 0.5612], ["O", 0.9793, 0.4821, 0.0883], ["O", 0.773, 0.7561, 0.1511], ["O", 0.204, 0.4938, 0.193], ["O", 0.1868, 0.3726, 0.6806], ["O", 0.538, 0.946, 0.1686], ["O", 0.7719, 0.5104, 0.2884], ["Ti", 0.8496, 0.4387, 0.4219], ["Ti", 0.1147, 0.4068, 0.0997], ["Ti", 0.4321, 0.5864, 0.683], ["O", 0.1867, 0.7444, 0.18], ["O", 0.4316, 0.1286, 0.2508], ["O", 0.715, 0.8936, 0.3627], ["O", 0.4705, 0.2107, 0.7172], ["O", 0.7363, 0.4681, 0.0746], ["O", 0.1128, 0.9517, 0.9531], ["Ti", 0.0105, 0.8873, 0.8594], ["Ti", 0.9362, 0.4416, 0.718], ["Ti", 0.6165, 0.2407, 0.8074], ["Y", 0.5876, 0.5268, 0.2072], ["O", 0.3707, 0.6809, 0.5704], ["O", 0.6995, 0.4481, 0.4996], ["O", 0.1923, 0.5701, 0.4045], ["O", 0.5708, 0.6293, 0.0317], ["O", 0.8256, 0.6888, 0.43], ["O", 0.9344, 0.8695, 0.3347], ["O", 0.5656, 0.0972, 0.877], ["O", 0.3918, 0.0084, 0.9815], ["O", 0.2622, 0.1456, 0.6738], ["O", 0.4765, 0.0559, 0.436], ["O", 0.1077, 0.7997, 0.4519], ["Ti", 0.4571, 0.2703, 0.1692], ["Ti", 0.6749, 0.8921, 0.5342], ["Ti", 0.4849, 0.6901, 0.4414], ["Y", 0.7535, 0.608, 0.6056], ["O", 0.8586, 0.9054, 0.5423], ["O", 0.9734, 0.4273, 0.3217], ["O", 0.8002, 0.5081, 0.7624], ["O", 0.4789, 0.5162, 0.381], ["O", 0.1492, 0.3914, 0.9527], ["O", 0.363, 0.3148, 0.2892], ["O", 0.9583, 0.301, 0.777], ["Ti", 0.2232, 0.6895, 0.4926], ["Ti", 0.204, 0.4486, 0.8104], ["O", 0.3695, 0.2538, 0.0411], ["O", 0.9141, 0.4743, 0.5643], ["Ti", 0.1797, 0.1615, 0.5327], ["Y", 0.7013, 0.1937, 0.5172], ["Ti", 0.854, 0.4395, 0.1707], ["Y", 0.4057, 0.0495, 0.7906], ["O", 0.8403, 0.2877, 0.4152], ["O", 0.3101, 0.9346, 0.2635], ["O", 0.8911, 0.9024, 0.9749], ["O", 0.6516, 0.0221, 0.5844]]}, "run_times": ["r²SCAN and HSE06 on the channel's crystal in our DFT code (8 atoms): 26 s on 16 vCPUs (Intel Xeon).", "melt and quench of the insulator on the channel with PET-MAD, 10 runs (220 atoms): 1,236 to 2,366 s each on 16 vCPUs (AMD EPYC).", "r²SCAN relaxation of the stack in our DFT code, 10 runs (220 atoms): 119 to 293 s each on 16 vCPUs (AMD EPYC, Intel Xeon).", "melt, quench and vibrations of the glass with PET-MAD, on its energy's gradient, 6 runs (116 atoms): 3,520 to 4,761 s each on 4 vCPUs (AMD EPYC).", "r²SCAN relaxation of the glass in our DFT code, 6 runs (116 atoms): 169 to 1,050 s each on 16 vCPUs (AMD EPYC, Intel Xeon).", "levels of the glass in our DFT code, once with HSE06 and twice with dielectric-dependent PBE0, 6 runs (116 atoms): 367 to 795 s each on 16 vCPUs (AMD EPYC, Intel Xeon)."]}